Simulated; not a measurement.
{"film": "Ir", "face": "Ir(111)", "precursor": "Ir(EtCp)(CO)2", "co_reactants": ["HCHO"], "abbreviations": {"EtCpH": "1-ethylcyclopentadiene, C7H10", "EtCp": "ethylcyclopentadienyl, C7H9"}, "about": "A calculated cycle of thermal atomic layer deposition (ALD), in growth on one face of the film itself, so it says nothing of nucleation on another material. Its values are calculated, and use a measurement only where they say so. The precursor and the process may never have been tried, and volatility wasn't calculated. * marks an adsorbed species, (g) a gas and (s) a solid. Formulas show which atoms are joined, and no multiple bonds.", "caveat": "In rev-vdW-DF2's tests of this slab with Cl, CO and an adatom, a finer k-mesh than the energies' moved an energy of adsorption by up to 0.02 eV (1.0%), a wider cell (where the site was the same) by 0.05 eV (2.3%), and more held layers by 0.06 eV (2.9%), where the percentages are of those energies' mean size.", "series": ["Thermal ALD on Ir(111) with HCHO, in which the metal's precursor changes", "Thermal ALD on Ir(111) from Ir(EtCp)(CO)2, in which the co-reactant changes", "Thermal ALD from Ir(EtCp)(CO)2 and HCHO, in which the film or its face changes"], "conditions": "Ir(EtCp)(CO)2 at 10 Pa for 2 s, then HCHO at 100 Pa for 10 s, each followed by 5 s in vacuum.", "method": {"slab": "The slab was cut from the crystal at rev-vdW-DF2's lattice (a = 3.859 Å), and is 11.1 Å thick, with its lowest 67% of atoms held.", "dft": "Plane-wave PAW DFT in our DFT code. Each adsorbed fragment and each step was calculated alone on a slab about 11 to 14 Å wide. Learned potentials proposed poses and paths, and rev-vdW-DF2 gave the structures and the adsorbates' harmonic vibrations. r²SCAN+rVV10, optB88-vdW and RPBE are single points on those. optB88-vdW is close kin to rev-vdW-DF2, so their agreement shows little. RPBE has no dispersion, and can leave a molecule unbound on those structures, which acts as a false barrier to its landing, so its kinetics means little for bulky precursors.", "network": "The steps were listed by rule: the loss of each ligand, the scissions of small fragments, chosen transfers of H and of ligands, and the ways to volatile products. A step outside that list may be faster. A metal complex or silane that any of our cycles doses is taken only in the pose in which it lands, even where a step makes it on the face. Some have a form that is lower by 0.2 to about 2 eV, so such a step can be far too slow. A larger ligand breaks down only by the one or two routes that a rough search with the learned potential PET-MAD found easiest, and takes H in one order. That choice matters: for one Ru precursor, adding other cycles' carbon fragments cut the growth 7 to 600 times, and the precursor's own deposition thousands of times.", "rates": "Harmonic transition-state theory, on the adsorbates' own modes less a saddle's lowest, with those under 50 cm⁻¹ raised to that, and ideal gases with their full entropy. There's no tunnelling, and equivalent paths count once. Diffusion and a molecule's landing in its adsorbed state are assumed to have no barrier. An atom joins or leaves a solid, with no barrier, as a bare adatom. On a flat face a lone one usually lies well above the solid, so the last ligand may leave more easily at a real step or island. A metal atom can also do so with one of the face's O, as at a kink, and in a further run with one halogen. Either can give etching, which may or may not be real. Where DFT's layers of a compound film's own elements, or of Al or Zn, gather into islands, atoms also pass straight between those and the solids, which can speed etching as well as growth, though a step's values are a lone adatom's. Other atoms first have to leave theirs.", "simulation": "Our own mean-field rate equations, with 15 sites a nm² and nothing fitted to measurements, ran from the clean face for up to 100 cycles. Residues can go on building up for thousands, so even a growth that isn't marked as still changing may later fall, or stop. By-products never return, one with a metal, Si or B but no C or H leaves no faster than its vapour pressure in that functional allows (where it isn't also a reactant, and the calculated solids and 100 Pa of O2 can make it up; RPBE's is often many powers of ten above the others', and can give false etching), and the face keeps its structure. In a cycle, residues stay on top and block the face, and a solid that their chemical potentials favour is only noted. The precursor was also run by itself, on the steps that all its cycles on this face share, and once more with its metal's carbides, nitrides, oxides and phosphides free to grow and one atomic layer of the film within reach. Any carbon of its own can also become graphite, with no barrier, in a third such run, and in no other. In those three its own O, and its N except on a nitride, are crowded as its other fragments are. No other solid has a surface of its own, so the model can miss the growth of an oxide that ends a real window. The cycles ended sooner only where they repeated exactly, or were very slow to integrate. Any others are marked as still changing if their deposit varied by over 5% plus 0.005 atoms a nm² in the last 30, unless they swing. A swing's mean can depend on the time steps. Bare foreign adatoms that are under 1e-20 a site name no solid, unless the face also holds islands of them, or bare carbon chains.", "crowding": "A fragment's binding weakens as in DFT's layers of it, or of one with the same two or more atoms other than H, and steeply beyond the densest, which a small cell can make too sharp for a large ligand. Any other, and NH3, is raised by the layer's spreading pressure times its van der Waals footprint, and if it's volatile by at most its binding. Any attraction in DFT's layers is left out, unless single atoms gather into islands. A gas with a calculated vapour pressure counts as volatile above 1e-4 Pa, a sharp switch that can itself start or stop the growth. Only this cycle's own layers lend their curves, so another cycle on this face may crowd the same fragment differently. A molecule that may lie on top of the layer takes almost no room, so one that evaporates slowly can pile up past a layer. A metal complex's saddle is raised as its reactants are, and any other by the mean of its two sides. There are no hydrogen bonds between unlike species, so NH3 and H2O are hindered too much. In 5678 of our rev-vdW-DF2 calculations of a fragment or a saddle in a layer of another, made after this rule was chosen, the mean rise was 0.52 eV, and 0.80 eV by this rule, whose mean error was 0.50 eV (77% of the rises' mean size). 40% of those layers were of O, CO, Cl or F, and 75% on pure metals. A full layer can jam, since a step's products need their whole size in it, which can give a false lack of growth. Growth can be very sensitive to those sizes: making one residue 7% smaller cut one cycle's a hundredfold, and giving fragments that differ only in H their own sizes, in place of one, moved some onsets by over 200 K, in several functionals alike. The model also assumes that H crowds only H, that bare metal atoms crowd only each other, that a co-reactant's own O, N, halogen, Si, B, Al or Zn species crowd only each other (but for O beside a halide or oxide precursor), and that all the rest crowd each other. In DFT's layers those groups do crowd each other. The assumption stands in for a real layer's defects and for reactions on top of it, so the groups' amounts can add up to more than a real face holds. One further run has a single group. Where a layer was calculated in two cells, and its lone fragment binds more strongly in the wider one than in the narrower, that gain counts as part of the crowding here, also for the fragments that take its curve, and so isn't in the printed steps."}, "checks_against_measurements": ["This model missed our pass mark against published processes (70% of each outcome right, and temperatures within 50 K, better than guessing their median and 75% in order). So did an earlier version, whose cases guided its changes. It ran at its own doses, on flat faces, and is fitted to no case, but wasn't built blind to any. Growth counted, self-limited or not, at any temperature that the paper tried, unless one foreign solid stayed favoured. The figures are rev-vdW-DF2's. Its new cases are too few for a pass. Of 6 processes that grew the metal, it grew it in 3, but all of those are just old cases with one more dose. In 6 that grew an oxide or a nitride, it grew no metal, but nothing else either. For 7 precursors, its temperatures of decomposition were a mean 219 K from the published ones (42% of the absolute temperature; +162 K with its sign), or 120 K (23%; +40 K) if their carbon can become graphite, against 85 K for guessing their median. Many of the published ones are only upper bounds, and one is disputed. On the old cases, which are no test of the changes, it grew the metal in 19 of the 24 that did (RPBE in 4, and rev-vdW-DF2 in 2 if every adsorbate crowds every other), and wrongly in 3 of the 11 that didn't. It was off by 78 K (16%; +58 K) in 18 lowest reported temperatures of growth, against 47 K for guessing, and by 267 K (50%; +255 K) in 8 of decomposition, or 126 K (24%; +37 K) with graphite, against 86 K. Temperatures outside 50 to 650 °C count as those ends, and without graphite 9 of the 15 precursors didn't decompose below 650 °C. Most of the processes that grew the metal burn the ligands of Ru, Rh or Ir, and none confirms the model's growth from a chloride, or of a silicide or an aluminide.", "Against the tabulated enthalpies of 26 whole reactions of 12 precursors (halides, carbonyls and RuO₄), for each molecule of precursor, the mean absolute error was 1.57 eV (47% of the mean size) in rev-vdW-DF2, 1.59 (47%) in r²SCAN+rVV10, 1.94 (57%) in optB88-vdW and 1.76 (52%) in RPBE. Every one was too far uphill in every method, so the methods' spread doesn't show this error. VASP repeated three of them in all but RPBE, and was a further 0.05 to 0.36 eV uphill (2% to 13% of the error). In rev-vdW-DF2, 93 differences between them of over 0.3 eV (5.1 on average) were 15% off, and 95% had the right sign. So rev-vdW-DF2 missed our pass mark (0.5 eV and 15%). For 3 that burn two precursors' ligands, the mean absolute error was 5.53 eV (8.9% of the mean size) in rev-vdW-DF2, 4.46 (7.1%) in r²SCAN+rVV10, 5.67 (9.1%) in optB88-vdW and 4.88 (7.8%) in RPBE. So rev-vdW-DF2 missed our pass mark (the same).", "Against 15 barriers of small molecules on Ru, Rh, Ir and NiAl, derived from measurements (three are those of functionals that match molecular beams, one of them RPBE), the mean absolute error was 0.41 eV (46% of the mean size) in rev-vdW-DF2, 0.50 (55%) in r²SCAN+rVV10, 0.35 (39%) in optB88-vdW and 0.16 (18%) in RPBE. On average rev-vdW-DF2 put the 7 from the gas 0.56 eV (77%) too low, the 5 splittings on the surface 0.29 eV (31%) too low and the 3 recombinations 0.28 eV (22%) too high. In rev-vdW-DF2, 29 differences between them of over 0.2 eV (0.87 on average) were 58% off, and 86% had the right sign. So rev-vdW-DF2 missed our pass mark (0.2 eV and 25%, with differences under 50% off and 85% right in sign). RPBE met it. Trends between faces are barely tested. No measured case had a halogen, a precursor or a large ligand, or was on Mo or a silicide.", "Against 9 binding energies of H, O and small molecules on Ru, Rh and Ir, derived from measurements, the mean absolute error was 0.33 eV (29% of the mean size) in rev-vdW-DF2, 0.49 (43%) in r²SCAN+rVV10, 0.33 (29%) in optB88-vdW and 0.29 (25%) in RPBE. In rev-vdW-DF2, all of them were too strong. RPBE's error is mostly that of NH₃ and two alkanes, which it binds too weakly or not at all. In rev-vdW-DF2, 7 differences between them of over 0.2 eV (0.61 on average) were 25% off, and 100% had the right sign. So rev-vdW-DF2 missed our pass mark (0.2 eV and 25%, with differences under 50% off and 85% right in sign). Trends between faces are barely tested. No measured case had a halogen, a precursor or a large ligand, or was on Mo or a compound."], "this_network": {"fragments": 71, "steps": {"with a saddle": 95, "with no saddle on their lowest proposed path": 1, "with an estimated top": 2}, "layers": 11}, "how_steps_are_given": "Each functional's list is the reaction energy and the barrier (electronic, in eV), and log10 of the rate constant per second at 200, 300 and 400 °C. All are for the bare face, and count from reactants that lie apart, so crowding changes them. A rate is the constant times each reactant's coverage, and a landing's is for one site at its dose's pressure. The bonds and the prefactor are rev-vdW-DF2's, and the prefactor goes with the electronic barrier at 300 °C. The lists of fastest steps rank only scissions, chosen transfers and desorption, and not additions or most other reverse steps, which may be faster.", "cycle": {"simulation": "rev-vdW-DF2's at 300 °C", "outcome": "self-limited growth, with solid C favoured", "its last cycle's balance for each Ir atom, to two figures, without traces but with side reactions, which an endless supply of gas can make huge": "Ir(EtCp)(CO)2(g) + 730 HCHO(g) → Ir(s) + cyclo[C(CHCH3)CHCHCHCH](g) + 730 CO(g) + 730 H2(g)", "doubt": "For its gases to leave at 300 °C, the model's crowding has to weaken their binding: cyclo[C(CHCH3)CHCHCHCH]'s by at least 1.3 eV. On a real face they may stay, or react in another way.", "route": "One closed route along that cycle's net flows, for one unit of Ir. Others run beside it, so its net reaction needn't be the balance. On balance this route takes up no HCHO.", "net": {"reaction": "Ir(EtCp)(CO)2(g) → Ir(s) + cyclo[C(CHCH3)CHCHCHCH](g) + 2 CO(g) + 1/2 H2(g)", "electronic energy, and free energy at 200, 300 and 400 °C with each gas at 1 bar, in eV": {"rev-vdW-DF2": [2.37, 0.34, -0.03, -0.39], "r²SCAN+rVV10": [2.62, 0.59, 0.22, -0.14], "optB88-vdW": [2.28, 0.25, -0.11, -0.48], "RPBE": [2.29, 0.26, -0.11, -0.47]}, "agreement": "The functionals disagree on the sign at 300 °C, where they differ by up to 0.33 eV, or 281% of its mean size.", "by_other_methods": {"about": "Enthalpy at 298 K, partly from measurement. The gases and the solid's free atoms are in each method, in Gaussians, with rev-vdW-DF2's vibrations. The atoms condense by their elements' measured enthalpies of sublimation (CRC Handbook, 2000), and a compound forms from its elements in rev-vdW-DF2. It has no spin–orbit coupling, whose lowering of a heavy atom would put deposition further downhill. No rate or simulation uses it. Against the tabulated enthalpies of 12 reductions of gaseous halides and oxides by H₂, the mean absolute error was 0.46 eV (20% of the mean size) in ωB97M-V, 0.55 (23%) in ωB97M(2) and 0.35 (15%) in CCSD(T). So ωB97M-V missed our pass mark (0.5 eV and 15%). On the 26 reactions by which the slabs' methods were checked, the mean absolute error was 0.72 eV (21% of the mean size) in ωB97M-V, 0.85 (25%) in ωB97M(2) and 0.32 (9.4%) in CCSD(T). On the 3 that burn ligands, the mean absolute error was 1.68 eV (2.7% of the mean size) in ωB97M-V, 1.68 (2.7%) in ωB97M(2) and 0.32 (2.1%) in CCSD(T) (on the 1 that gave a value). No scored case had Rh or Ir.", "enthalpy_at_25_°C_eV": {"CCSD(T)": 2.09, "ωB97M-V": 1.91, "ωB97M(2)": 2.76}}}, "doses": [{"dose": "Ir(EtCp)(CO)2", "sum": "Ir(EtCp)(CO)2(g) → Ir(s) + cyclo[C(CHCH3)CHCHCHCH](g) + 2 CO(g) + 1/2 H2(g)", "steps": [{"step": "Ir(EtCp)(CO)2(g) → Ir(EtCp)(CO)2*", "rev-vdW-DF2": [-3.63, 0.0, 3.6, 3.6, 3.6], "r²SCAN+rVV10": [-4.21, 0.0, 3.6, 3.6, 3.6], "optB88-vdW": [-3.58, 0.0, 3.6, 3.6, 3.6], "RPBE": [-1.08, 0.0, 3.6, 3.6, 3.6]}, {"step": "Ir(EtCp)(CO)2* → Ir(EtCp)(CO)* + CO*", "rev-vdW-DF2": [-0.57, 0.19, 10.5, 10.9, 11.3], "r²SCAN+rVV10": [-0.64, 0.17, 10.7, 11.2, 11.4], "optB88-vdW": [-0.61, 0.15, 11.0, 11.3, 11.6], "RPBE": [-1.18, 0.0, 13.0, 13.1, 13.1], "bonds_at_the_saddle": "Ir–C 2.38 Å", "log10_prefactor": 12.6}, {"step": "Ir(EtCp)(CO)* → Ir(EtCp)* + CO*", "rev-vdW-DF2": [-0.27, 0.07, 12.0, 12.1, 12.2], "r²SCAN+rVV10": [-0.31, 0.04, 12.3, 12.3, 12.4], "optB88-vdW": [-0.29, 0.05, 12.1, 12.2, 12.3], "RPBE": [-0.48, 0.05, 12.2, 12.3, 12.3], "bonds_at_the_saddle": "Ir–C 2.48 Å", "log10_prefactor": 12.7}, {"step": "Ir(EtCp)* → Ir(cyclo[C(CHCH3)CHCHCHCH])* + H*", "rev-vdW-DF2": [0.16, 0.78, 5.8, 7.0, 7.9], "r²SCAN+rVV10": [0.04, 0.83, 5.3, 6.6, 7.5], "optB88-vdW": [0.23, 0.81, 5.5, 6.8, 7.7], "RPBE": [0.61, 0.95, 4.0, 5.5, 6.6], "bonds_at_the_saddle": "C–H 1.87 Å", "log10_prefactor": 13.9}, {"step": "Ir(cyclo[C(CHCH3)CHCHCHCH])* → Ir* + cyclo[C(CHCH3)CHCHCHCH]*", "rev-vdW-DF2": [-0.03, 0.7, 2.7, 4.2], "r²SCAN+rVV10": [-0.05, 1.29, -0.6, 1.7, 3.3], "optB88-vdW": [0.04, 0.7, 2.7, 4.2], "RPBE": [0.49, -5.0, -2.0, 0.2], "bonds_at_the_saddle": "Ir–C 2.68 Å", "log10_prefactor": 13.0}, {"step": "cyclo[C(CHCH3)CHCHCHCH]* → cyclo[C(CHCH3)CHCHCHCH](g)", "rev-vdW-DF2": [3.68, 3.68, -19.0, -12.3, -7.5], "r²SCAN+rVV10": [4.26, 4.26, -25.1, -17.3, -11.8], "optB88-vdW": [3.48, 3.48, -16.8, -10.5, -6.0], "RPBE": [1.67, 1.67, 2.4, 5.4, 7.5], "log10_prefactor": 20.1}, {"step": "CO* → CO(g)", "times": "2", "rev-vdW-DF2": [2.18, 2.18, -6.5, -2.7, 0.0], "r²SCAN+rVV10": [2.43, 2.43, -9.2, -4.8, -1.8], "optB88-vdW": [2.13, 2.13, -6.0, -2.3, 0.4], "RPBE": [1.8, 1.8, -2.5, 0.7, 2.9], "log10_prefactor": 16.5}, {"step": "2 H* → H2*", "times": "1/2", "rev-vdW-DF2": [0.96, 1.01, 4.0, 6.0, 7.3], "r²SCAN+rVV10": [1.18, 1.19, 2.2, 4.4, 6.0], "optB88-vdW": [0.88, 0.95, 4.7, 6.5, 7.8], "RPBE": [0.77, 0.93, 4.9, 6.7, 7.9], "bonds_at_the_saddle": "H–H 0.76 Å", "log10_prefactor": 14.9}, {"step": "H2* → H2(g)", "times": "1/2", "rev-vdW-DF2": [0.05, 0.05, 11.1, 11.0, 11.0], "r²SCAN+rVV10": [0.06, 0.06, 11.0, 10.9, 10.9], "optB88-vdW": [0.06, 0.06, 11.0, 10.9, 10.9], "RPBE": [-0.02, 0.0, 11.8, 11.6, 11.5], "log10_prefactor": 11.4}, {"step": "Ir* → Ir(s)", "reaction_energy_eV": {"rev-vdW-DF2": -1.83, "r²SCAN+rVV10": -1.93, "optB88-vdW": -1.73, "RPBE": -1.72}}]}]}, "competing_reactions": {"fastest_steps_of_each_reactant_and_ligand": {"Ir(EtCp)(CO)2*": [{"step": "Ir(EtCp)(CO)2* → Ir(EtCp)(CO)* + CO*", "values": "as above"}, {"step": "Ir(EtCp)(CO)2* → Ir(CO)2* + (EtCp)*", "rev-vdW-DF2": [-0.22, 0.39, 9.1, 9.9, 10.4], "r²SCAN+rVV10": [-0.24, 0.41, 9.0, 9.7, 10.2], "optB88-vdW": [-0.21, 0.43, 8.7, 9.5, 10.0], "RPBE": [-0.48, 0.29, 10.2, 10.7, 11.1], "bonds_at_the_saddle": "Ir–C 2.39 Å", "log10_prefactor": 13.3}, {"step": "Ir(EtCp)(CO)2* → Ir(cyclo[C(CHCH3)CHCHCHCH])(CO)2* + H*", "rev-vdW-DF2": [-0.65, 0.57, 8.7, 9.5, 10.0], "r²SCAN+rVV10": [-0.85, 0.61, 8.2, 9.1, 9.7], "optB88-vdW": [-0.53, 0.59, 8.5, 9.3, 9.9], "RPBE": [-0.44, 0.62, 8.2, 9.0, 9.7], "bonds_at_the_saddle": "C–H 1.59 Å", "log10_prefactor": 14.5}, {"step": "Ir(EtCp)(CO)2* → Ir(EtCp)(CO)2(g)", "rev-vdW-DF2": [3.63, 3.63, -19.4, -12.6, -7.9], "r²SCAN+rVV10": [4.21, 4.21, -25.5, -17.7, -12.2], "optB88-vdW": [3.58, 3.58, -18.7, -12.1, -7.4], "RPBE": [1.08, 1.08, 7.8, 9.8, 11.2], "log10_prefactor": 19.4}], "HCHO*": [{"step": "HCHO* → HCO* + H*", "rev-vdW-DF2": [-0.62, 0.18, 11.6, 11.8, 12.0], "r²SCAN+rVV10": [-0.71, 0.21, 11.3, 11.6, 11.8], "optB88-vdW": [-0.61, 0.2, 11.4, 11.7, 11.9], "RPBE": [-0.69, 0.14, 12.0, 12.2, 12.3], "bonds_at_the_saddle": "C–H 1.15 Å", "log10_prefactor": 13.5}, {"step": "HCHO* → HCHO(g)", "rev-vdW-DF2": [1.08, 1.08, 7.0, 8.8, 10.0], "r²SCAN+rVV10": [1.33, 1.33, 4.3, 6.6, 8.1], "optB88-vdW": [1.03, 1.03, 7.5, 9.2, 10.4], "RPBE": [0.27, 0.27, 13.0, 13.1, 13.1], "log10_prefactor": 18.3}, {"step": "HCHO* → CH2* + O*", "rev-vdW-DF2": [-0.17, 0.98, 3.4, 5.2, 6.4], "r²SCAN+rVV10": [-0.21, 1.03, 2.9, 4.8, 6.1], "optB88-vdW": [-0.15, 0.95, 3.8, 5.5, 6.6], "RPBE": [-0.14, 0.98, 3.5, 5.2, 6.4], "bonds_at_the_saddle": "C–O 2.16 Å", "log10_prefactor": 13.8}], "(EtCp)*": [{"step": "(EtCp)* → cyclo[C(CHCH3)CHCHCHCH]* + H*", "rev-vdW-DF2": [-0.56, 0.42, 9.7, 10.3, 10.8], "r²SCAN+rVV10": [-0.69, 0.35, 10.5, 10.9, 11.3], "optB88-vdW": [-0.5, 0.51, 8.7, 9.5, 10.0], "RPBE": [-0.36, 0.56, 8.2, 9.0, 9.7], "bonds_at_the_saddle": "C–H 1.39 Å", "log10_prefactor": 14.0}], "CO*": [{"step": "CO* → CO(g)", "values": "as above"}, {"step": "CO* → C* + O*", "rev-vdW-DF2": [1.25, 3.12, -20.5, -14.8, -10.8], "r²SCAN+rVV10": [1.18, 3.24, -21.8, -15.9, -11.8], "optB88-vdW": [1.36, 3.23, -21.7, -15.8, -11.7], "RPBE": [1.66, 3.49, -24.5, -18.1, -13.6], "bonds_at_the_saddle": "C–O 1.82 Å", "log10_prefactor": 12.6}]}, "the_precursor_alone": {"about": "One dose and purge of the precursor on the clean face at 400 °C, in rev-vdW-DF2's simulation.", "gases_given_off_less_taken_up_per_nm2": {"CO(g)": 47, "Ir(EtCp)(CO)2(g)": -23, "cyclo[C(CHCH3)CHCHCHCH](g)": 20, "H2(g)": 19, "C2H2(g)": 0.14}, "left_on_each_nm2": {"CCHCHCCHC*": 2.3, "CCHCHC(C)CHC*": 1.0}, "one_of_its_routes": "Ir(EtCp)(CO)2(g) → Ir(s) + cyclo[C(CHCH3)CHCHCHCH](g) + 2 CO(g) + 1/2 H2(g)", "steps": [{"step": "Ir(EtCp)(CO)2(g) → Ir(EtCp)(CO)2*", "values": "as above"}, {"step": "Ir(EtCp)(CO)2* → Ir(EtCp)(CO)* + CO*", "values": "as above"}, {"step": "Ir(EtCp)(CO)* → Ir(EtCp)* + CO*", "values": "as above"}, {"step": "Ir(EtCp)* → Ir(cyclo[C(CHCH3)CHCHCHCH])* + H*", "values": "as above"}, {"step": "Ir(cyclo[C(CHCH3)CHCHCHCH])* → Ir* + cyclo[C(CHCH3)CHCHCHCH]*", "values": "as above"}, {"step": "cyclo[C(CHCH3)CHCHCHCH]* → cyclo[C(CHCH3)CHCHCHCH](g)", "values": "as above"}, {"step": "CO* → CO(g)", "times": "2", "values": "as above"}, {"step": "2 H* → H2*", "times": "1/2", "values": "as above"}, {"step": "H2* → H2(g)", "times": "1/2", "values": "as above"}, {"step": "Ir* → Ir(s)", "values": "as above"}]}, "by_thermodynamics": {"about": "Each reactant's most favourable overall reaction by itself or with the film, whatever its rate, among the calculated solids and this network's gases, by rev-vdW-DF2's free energy at 300 °C.", "Ir(EtCp)(CO)2": {"reaction": "Ir(EtCp)(CO)2(g) → Ir(s) + 23/4 C(s) + CO2(g) + 9/4 CH4(g)", "electronic energy, and free energy at 200, 300 and 400 °C with each gas at 1 bar, in eV": {"rev-vdW-DF2": [-3.76, -4.97, -5.19, -5.4], "r²SCAN+rVV10": [-3.87, -5.07, -5.3, -5.51], "optB88-vdW": [-3.78, -4.99, -5.21, -5.42], "RPBE": [-2.79, -4.0, -4.22, -4.43]}, "agreement": "The functionals agree on the sign at 300 °C, where they differ by up to 1.08 eV, or 22% of its mean size."}, "HCHO": {"reaction": "HCHO(g) → 1/2 CO2(g) + 1/2 CH4(g)", "electronic energy, and free energy at 200, 300 and 400 °C with each gas at 1 bar, in eV": {"rev-vdW-DF2": [-1.35, -1.21, -1.19], "r²SCAN+rVV10": [-1.45, -1.31, -1.29, -1.28], "optB88-vdW": [-1.33, -1.19, -1.15], "RPBE": [-1.36, -1.22, -1.21, -1.19]}}}, "decomposition_in_the_gas": {"method": "Single points in Gaussian bases in our DFT code, on PBE0-D3(BJ) structures, for the single steps that a search with the learned potential OrbMol-v2 found likeliest. Saddles have transition-state theory's rates, and bonds that break without one a ceiling, from rejoining at every collision. The rates are for 10 Pa of the vapour in 100 Pa of N2, and are forward ones alone, so less is lost where the products rejoin. Surfaces, chains and routes of several steps aren't counted, and can be far faster. Against 5 measured rates of silanes' and aluminium alkyls' eliminations at high pressure, the rates were off by a mean factor of 18.1 in ωB97M-V, 19.8 in PBE0-D3(BJ) and 86.0 in r²SCAN-D4. As free-energy barriers, in ωB97M-V, 8 differences between them of over 0.2 eV (0.68 on average) were 29% off, and 100% had the right sign. So ωB97M-V missed our pass mark (tenfold, with differences under 50% off and 85% right in sign). No transition metal's rate was checked, nor the slowing at low pressure. These rates aren't in the simulation.", "Ir(EtCp)(CO)2": {"fastest_at_400_°C": "Ir(EtCp)(CO)2 → Ir(EtCp)(CO) + CO", "doubts": ["Some of these results are doubtful; see the notes after them."], "log10 of a ceiling on the calculated channels' forward rate per second at 200, 300 and 400 °C": {"ωB97M-V": [-11.0, -5.8, -2.2], "PBE0-D3(BJ)": [-13.9, -8.2, -4.2], "r²SCAN-D4": [-14.0, -8.2, -4.2], "ωB97M(2)": [-13.7, -8.0, -4.0], "CCSD(T)": [-12.3, -6.9, -3.1]}, "notes_on_the_results": {"doubts": ["The fastest channel, Ir(EtCp)(CO)2 → Ir(EtCp)(CO) + CO, needs a change of spin, so its real rate may be lower by many powers of ten."]}}, "HCHO": {"fastest_at_400_°C": "HCHO → CO + H2", "log10 of the calculated channels' forward rate per second at 200, 300 and 400 °C": {"ωB97M-V": [-27.2, -20.6, -16.0], "PBE0-D3(BJ)": [-26.6, -20.1, -15.5], "r²SCAN-D4": [-25.1, -18.9, -14.5], "ωB97M(2)": [-28.1, -21.3, -16.5], "CCSD(T)": [-27.1, -20.5, -15.9]}}}}, "simulated_growth": {"about": "Simulated every 25 °C. Growth is the metal's atoms a nm² in the last cycle, and counts from 0.15. It's unlimited, as in chemical vapour deposition, if it's over 30 or if a dose of the precursor by itself still deposits over a quarter as much after 200 to 1,900 s of it, on the shared steps, which lack any traps or routes that this cycle's add. That deposit may then still be changing, by tenfold or more. What one reactant deposits otherwise is named at about that share, and etching is a net loss of the metal. Such rates assume an endless supply of gas. Self-limited growth needn't be saturated, since the cycle may clear the residues that stop a reactant by itself. A window is where growth is self-limited, the metal's share of the deposit is within 9 at.% of the film's, the precursor doesn't go on depositing with its residues, and no foreign solid is named. One is named only if it's favoured at the end of every dose (in unlimited growth, of the precursor's), among the elements and the incomplete set of compounds, nearly all binary, that were calculated. The face also has to hold over one atom a nm² of each of its foreign elements, even if only in whole ligands, so a solid may be favoured within a window too. Of several, the one that gains most for each of its atoms is named, though another may be more stable. Wherever growth passed those tests as self-limited, up to five cycles were also run with the precursor's dose 100 times as long, and likewise with that of any co-reactant with Al or Zn. The precursor's part of a deposit is its metal, and that co-reactant's is all the rest. Unless that part was then under 4.5 atoms a nm², or under 7.5 times the usual growth, whole runs followed with the dose 10 and 100 times as long, and one that swings gives its mean. A rise from one length to the next is steep if each usual dose's length adds over 0.15 atoms a nm², and over a quarter of the usual growth. Growth doesn't count as self-limited where that part passes 45 atoms a nm² (80 for the precursor on a metal, with a co-reactant of Si or B, or with one of Al or Zn where the precursor alone deposits under 0.15) with or after a steep rise, even if it then levels off. Where the hundredfold dose gave under 45, but over 13.5 and over 22.5 times the usual growth, a dose 1,000 times as long was run too, which counts only if its own rise is steep. All those runs start from the clean face, which a longer dose can poison sooner, so a rise can be missed. The amounts are given up to 400 °C, and not for the further runs. All four functionals put every checked deposition from a halide, a carbonyl or RuO4 too far uphill, by about half of its enthalpy's mean size, so a lack of growth, or etching, may be false even where they agree.", "doubt": "At 575 °C in rev-vdW-DF2; 650 °C in r²SCAN+rVV10 the deposit rises in step with the precursor's dose, though the precursor alone deposits almost nothing. That run has only the shared steps, and may crowd the precursor's own O, N or Si differently, so either result may be false. As the precursor lands, a ligand already lets go of much of its hold on the metal, so its binding includes that, and its first barriers aren't those of the whole molecule. Whether a search finds such a form is partly chance, and can make similar precursors' binding differ by over 2 eV. The precursor's carbon has no sink in the model's main runs, so any that stays shuts the face, and limits the growth by assumption. A lack of deposition by the precursor alone, or a window's upper end, is therefore no sign that it's stable. In the other limit, if its carbon can also become graphite with no barrier, which may be too easy, the precursor alone first goes on depositing at 225 °C in rev-vdW-DF2. Only bare C atoms and chains become graphite, so any other fragments can jam the face, and delay that by over 100 K. Growth counts as self-limited at 275 to 325 °C in rev-vdW-DF2; 325 to 375 °C in optB88-vdW, though it's unlimited at a lower temperature. Only thresholds tell the two apart, so it may still rise in step with the dose. ", "rev-vdW-DF2": {"outcomes": {"50 °C": "no growth of Ir", "75 °C": "no growth of Ir, with solid C favoured", "100 °C": "self-limited growth, with solid C favoured", "125 to 225 °C": "no growth of Ir, with solid C favoured", "250 °C": "unlimited growth, with solid C favoured", "275 to 325 °C": "self-limited growth, with solid C favoured", "350 to 550 °C": "no growth of Ir, with solid C favoured", "575 °C": "growth, with solid C favoured; the deposit rises steeply with a longer dose of Ir(EtCp)(CO)2, to several layers", "600 to 650 °C": "unlimited growth, with solid C favoured"}, "°C": [100, 150, 200, 250, 300, 350, 400], "Ir in a cycle": [0.38, 0, 0.038, 0.6, 0.99, 0.042, 0], "Ir from the precursor alone, with no sink for its carbon": [0, 0.0062, 0.027, 0.28, 0.052, 0, 0], "Ir from the precursor alone, if its residues can form solids, and its carbon graphite, with no barrier": [0, 0.0062, 0.029, 0.74, 1.4, 2.1, 43], "atoms a nm² in a cycle with longer doses of Ir(EtCp)(CO)2": {"275 °C, where a longer dose's amounts are still changing": {"times as long": [1, 10, 100], "Ir": [1.4, 3.6, 1.9]}, "300 °C, where a longer dose's amounts are still changing": {"times as long": [1, 10, 100], "Ir": [0.99, 0.99, 0.48]}, "325 °C, where a longer dose's amounts are still changing": {"times as long": [1, 10, 100], "Ir": [0.27, 0.39, 0]}}, "still_changing_in_the_last_cycle": "225 to 350 °C", "earlier_cycles_that_did_grow_where_the_last_doesn't,_if_ten_or_more": {"125 °C": 12, "225 °C": 83, "350 °C": 49}, "C left in broken ligands by its first dose": [13, 20, 20, 20, 20, 20, 21], "at_75_°C_where_the_cycles_give_no_growth": {"left_on_each_nm2": {"CO*": 9.6, "H*": 0.84}, "most_limiting_step": "CO* → CO(g), in the dose and purge of HCHO. Its barrier on the bare face is 2.18 eV. Made ten times faster both ways, it raises the growth a few cycles later from 0.059 to 0.26, the most of 9 tried that pile up no residue. Over the last 20 of 200 more cycles the mean growth is 0.26 with that haste, and 0.059 without."}}, "r²SCAN+rVV10": {"outcomes": {"50 °C": "no growth of Ir", "75 to 100 °C": "no growth of Ir, with solid C favoured", "125 °C": "self-limited growth, with solid C favoured", "150 to 625 °C": "no growth of Ir, with solid C favoured", "650 °C": "growth, with solid C favoured; the deposit rises steeply with a longer dose of Ir(EtCp)(CO)2, to several layers"}, "°C": [100, 150, 200, 250, 300, 350, 400], "Ir in a cycle": [0.011, 0, 0, 0.028, 0.094, 0.0082, 0], "Ir from the precursor alone, with no sink for its carbon": [0.0088, 0, 0, 0.018, 0.029, 0.014, 0], "Ir from the precursor alone, if its residues can form solids, and its carbon graphite, with no barrier": [0.0088, 0, 0, 0.03, 0.16, 8.4, 0.91], "still_changing_in_the_last_cycle": "275 to 350 °C", "earlier_cycles_that_did_grow_where_the_last_doesn't,_if_ten_or_more": {"150 °C": 21, "275 °C": 18, "300 °C": 62, "325 °C": 40, "350 °C": 16}, "C left in broken ligands by its first dose": [13, 15, 20, 20, 20, 20, 21], "at_100_°C_where_the_cycles_give_no_growth": {"left_on_each_nm2": {"CO*": 10, "H*": 3.5}, "most_limiting_step": "CO* → CO(g), in the dose and purge of HCHO. Its barrier on the bare face is 2.43 eV. Made ten times faster both ways, it raises the growth a few cycles later from 0.011 to 0.12, the most of 12 tried that pile up no residue. Over the last 20 of 200 more cycles the mean growth is 0.12 with that haste, and 0.011 without."}}, "optB88-vdW": {"outcomes": {"50 °C": "no growth of Ir", "75 °C": "no growth of Ir, with solid C favoured", "100 °C": "self-limited growth, with solid C favoured", "125 to 175 °C": "no growth of Ir, with solid C favoured", "200 to 300 °C": "unlimited growth, with solid C favoured", "400 to 500 °C": "no growth of Ir, with solid C favoured", "525 to 650 °C": "unlimited growth, with solid C favoured"}, "°C": [100, 150, 200, 250, 300, 350, 400], "Ir in a cycle": [0.95, 0.053, 0.47, 5.7, 10, 4.5, 0], "Ir from the precursor alone, with no sink for its carbon": [0.026, 0.037, 0.37, 3.9, 9.9, 0, 0], "Ir from the precursor alone, if its residues can form solids, and its carbon graphite, with no barrier": [0.026, 0.037, 0.37, 4.9, 18, 210, 350], "atoms a nm² in a cycle with longer doses of Ir(EtCp)(CO)2": {"100 °C, where a longer dose's amounts are still changing": {"times as long": [1, 10, 100], "Ir": [0.95, 3.9, 0.16]}, "325 °C, where a longer dose's amounts are still changing": {"times as long": [1, 10, 100], "Ir": [6.5, 13, 0.075]}, "350 °C, where a longer dose's amounts are still changing": {"times as long": [1, 10, 100], "Ir": [4.5, 3.6, 0]}, "375 °C, where a longer dose's amounts are still changing": {"times as long": [1, 10, 100], "Ir": [3.0, 0.76, 0]}}, "still_changing_in_the_last_cycle": "125 to 150 and 225 to 375 °C", "earlier_cycles_that_did_grow_where_the_last_doesn't,_if_ten_or_more": {"125 °C": 67, "150 °C": 28, "175 °C": 35, "400 °C": 34}, "C left in broken ligands by its first dose": [11, 17, 19, 19, 19, 20, 21], "at_75_°C_where_the_cycles_give_no_growth": {"left_on_each_nm2": {"CO*": 8.9, "Ir(CO)2*": 0.26, "H*": 0.17}, "most_limiting_step": "CO* → CO(g), in the dose and purge of HCHO. Its barrier on the bare face is 2.13 eV. Made ten times faster both ways, it raises the growth a few cycles later from 0.15 to 0.6, the most of 9 tried that pile up no residue. Over the last 20 of 200 more cycles the mean growth is 0.6 with that haste, and 0.15 without."}}, "RPBE": {"outcomes": {"50 to 150 °C": "no growth of Ir", "175 to 300 °C": "no growth of Ir, with solid C favoured", "325 to 650 °C": "unlimited growth, with solid C favoured"}, "°C": [100, 150, 200, 250, 300, 350, 400], "Ir in a cycle": [0, 0, 0, 0, 0.092, 1.5, 4.4], "Ir from the precursor alone, with no sink for its carbon": [0, 0, 0, 0, 0.078, 1.1, 4.4], "Ir from the precursor alone, if its residues can form solids, and its carbon graphite, with no barrier": [0, 0, 0, 0, 0.078, 1.1, 6.2], "C left in broken ligands by its first dose": [0, 0.056, 0.37, 1.6, 5.1, 6.5, 1.2], "at_300_°C_where_the_cycles_give_no_growth": {"left_on_each_nm2": {"Ir(EtCp)*": 1.7, "Ir(cyclo[C(CHCH3)CHCHCHCH])*": 0.67}, "most_limiting_step": "Ir(cyclo[C(CHCH3)CHCHCHCH])* → Ir* + cyclo[C(CHCH3)CHCHCHCH]*, in the dose and purge of Ir(EtCp)(CO)2. Made ten times faster both ways, it raises the growth a few cycles later from 0.092 to 0.66, the most of 10 tried that pile up no residue. Over the last 20 of 200 more cycles the mean growth is 0.63 with that haste, and 0.092 without. It makes a bare adatom, which real growth may not need."}}, "rev-vdW-DF2, if every adsorbate crowds every other": {"50 to 75 °C": "no growth of Ir", "100 °C": "no growth of Ir, with solid C favoured", "125 to 175 °C": "unlimited growth, with solid C favoured", "200 °C": "no growth of Ir, with solid C favoured", "225 to 300 °C": "unlimited growth, with solid C favoured", "325 to 375 °C": "self-limited growth, with solid C favoured", "400 °C": "no growth of Ir, with solid C favoured", "425 to 450 °C": "growth, with solid C favoured; the deposit rises steeply with a longer dose of Ir(EtCp)(CO)2, to several layers", "475 to 650 °C": "unlimited growth, with solid C favoured"}}, "one_simulated_cycle": {"about": "Cycle 100 of rev-vdW-DF2's simulation at 300 °C, on each nm². Only the largest amounts are given.", "doses": [{"dose": "Ir(EtCp)(CO)2", "gases_given_off_less_taken_up": {"CO(g)": 2.0, "Ir(EtCp)(CO)2(g)": -0.99, "cyclo[C(CHCH3)CHCHCHCH](g)": 0.99, "H2(g)": 0.5}, "left_after_its_purge": {"CCHCHCCHC*": 3.5, "CCHCHC(C)CHC*": 0.1}}, {"dose": "HCHO", "gases_given_off_less_taken_up": {"HCHO(g)": -720, "CO(g)": 720, "H2(g)": 720}, "left_after_its_purge": {"CCHCHCCHC*": 3.5, "CCHCHC(C)CHC*": 0.1}}]}, "simulated_window_up_to_400_°C": {"rev-vdW-DF2": "none", "r²SCAN+rVV10": "none", "optB88-vdW": "none", "RPBE": "none", "agreement": "No functional has one.", "rev-vdW-DF2, if every adsorbate crowds every other": "none", "self-limited growth, without the window's other conditions": {"rev-vdW-DF2": "100 and 275 to 325 °C", "r²SCAN+rVV10": "125 °C", "optB88-vdW": "100 and 325 to 375 °C", "RPBE": "none"}}}